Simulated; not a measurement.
{"formula": "Zn2SnO4", "space_group": "Cmmm", "property": "point defect", "of": {"defect": "O vacancy", "site": ["O", "4j", 0, 0.2759, 0.5]}, "method": {"name": "r²SCAN supercell at one k-point, searched from several starting structures in PBEsol, corrected for its size, and set against HSE06's band edges", "program": "VASP 6.6.1, with our DFT code for the band edges and the permittivity, and pydefect 0.10.1 for the correction", "known_error": "Seven anion vacancies' levels were 0.6 eV from measured ones on average; formation energies were 0.5 eV off for Schottky and Frenkel pairs, nearly all in halides, and a like calculation of neutral oxygen vacancies was 0.8 eV off."}, "notes": ["The remaining notes are on the crystal's structure and ground state.", "The gap of an oxide of Zn, Cd, In or tetravalent Sn in r²SCAN is often half the real one."], "caution": "Some of these results are doubtful; see the notes after them.", "structure": {"cell": {"a": 5.701, "b": 8.912, "c": 3.222}, "sites": [["Zn", "4i", 0, 0.163, 0], ["Sn", "2c", 0.5, 0, 0.5], ["O", "4g", 0.2533, 0, 0], ["O", "4j", 0, 0.2759, 0.5]], "relaxed_in": "r²SCAN", "starting_structure": "a guess, made by putting other elements into another crystal's structure, and relaxing or resizing it with learned potentials"}, "values": {"host_band_gap_eV": 2.48, "stable_charges": [2, 0], "further_charges_may_be_stable": true, "transition_levels": [{"charges": "+2/0", "above_valence_band_eV": 1.86, "below_conduction_band_eV": 0.62}], "formation_energy_with_fermi_level_at_valence_band_top_eV": {"+2": -2.71, "+1": -0.73, "0": 1.01}, "formation_energy_with_fermi_level_in_mid_gap_eV": -0.23, "growth_for_these_energies": {"favours_the_defect": "most", "chemical_potentials_from_elements_at_0_K_eV": {"O": -2.8}, "in_equilibrium_with": ["the phases into which the crystal would decompose, in its place", "elemental Sn", "solid SnO₂ from the Materials Project"]}, "opposite_growth": {"chemical_potentials_from_elements_at_0_K_eV": {"O": -1.1}, "in_equilibrium_with": ["the phases into which the crystal would decompose, in its place", "O₂ gas at 1000 K and 1 bar"], "adds_to_formation_energy_eV": 1.7}, "capture_of_a_carrier": {"charge_before": 0, "captures": "hole", "zero_phonon_line_eV": 1.75, "relaxation_energy_eV": 0.83, "mean_phonon_energy_meV": 33, "huang_rhys_factor": 24.8, "classical_barrier_to_nonradiative_capture_eV": 0.26, "emission_peak_if_radiative_eV": 0.92, "emission_width_at_300_K_eV": 0.52}}, "ground_state": {"method": "r²SCAN", "program": "our DFT code", "energy_above_hull_meV_per_atom": 51, "magnetic_order": "none"}, "notes_on_the_results": {"notes": ["Charges from +2 to 0 were calculated, in a supercell of 63 atoms whose images lie 9.5 Å apart. There, at one mean-value k-point, away from Γ, VASP relaxed eight defect structures with PBEsol, and then, with r²SCAN, the best at each charge that the defect held. A relaxation stops, often at its first step in the second functional, once it is predicted to gain under 4 meV more in the first or 8 meV in the second, and that gain is counted. One that runs out of steps may have up to 50 meV left. The size correction (after Kumagai and Oba) uses a static permittivity of 9 to 41 by axis. Of two sites it is on the one that is lowest at a charge of +2, by 0.35 eV in PBEsol. Its other charges were started only there, and on another site its levels may differ.", "Aligned by the mean electrostatic potential, HSE06's valence-band top lies 0.89 eV below r²SCAN's, and its conduction-band bottom 0.27 eV above r²SCAN's, whose gap is 1.33 eV with the supercell's settings. These values leave out spin–orbit coupling, which hardly changes the ground state's gap. Unless it is said below, a deep level stays put while those edges move, so its depth changes by that edge's shift.", "The level (+2/0) takes more than one electron at once (negative U), and there the charge +1 lies 0.12 eV higher.", "At a charge of +2, its 2 nearest Zn (at first 1.90 Å away) move about 0.25 Å outwards, and its nearest Sn (at first 2.00 Å away) moves about 0.25 Å outwards. At a charge of 0, its 2 nearest Zn (at first 1.90 Å away) move about 0.15 Å inwards, and its nearest Sn (at first 2.00 Å away) moves about 0.2 Å inwards.", "These energies put the crystal 51 meV per atom above its competing phases of other formulas, so it is taken as level with them, which narrows the chemical potentials' range or fixes them.", "At a charge of 0 the defect can capture a hole from the valence-band top, which frees 1.75 eV. The atoms then move, by 4.0 amu^½ Å in mass-weighted distance, and give 0.83 eV to phonons, so the emission peaks at 0.92 eV. Of that relaxation, 0.29 eV is the correction for the cell's size, mostly for the ions' polarisation beyond it. The motion and its forces are only those within the cell. By the forces that set off that motion, the phonons' mean energy is 33 meV, and so the Huang–Rhys factor is 25. That makes the band 0.39 eV wide at half its height in the cold, and 0.52 eV at 300 K. The two states' parabolas cross 0.26 eV up, which is the classical barrier to capture without light. Any error in HSE06's gap passes into these energies. This capture is at the level (+1/0), 1.75 eV above the valence-band top and 0.74 eV below the conduction-band bottom. That isn't among the levels above, since the state at a charge of +1 misses being stable by 0.12 eV where it comes nearest. In that state, with one unpaired electron, its 2 nearest Zn (at first 1.90 Å away) move about 0.05 Å outwards, and its nearest Sn (at first 2.00 Å away) moves by under 0.05 Å on average. Stiff modes rule the phonons' mean energy, so the Huang–Rhys factor is a lower bound. The hole is taken from its band's edge, though by this method it first traps itself in this crystal, by 0.55 eV, which would lower the zero-phonon line by as much. In our tests in GaN, this method's emission peaks were 0.15 to 0.9 eV too low.", "No run was made at a negative charge, since the search stops where PBEsol shows no level of the defect's own for more electrons, so such a state isn't ruled out. Not every starting structure settled in the search for a distortion that traps an electron at a charge of +2, so a lower state at a charge of +1 may have been missed.", "O₂ is taken as no richer than at 1000 K and 1 bar, and all else is at 0 K. With the Fermi level less than 1.36 eV above the valence-band top its energy is below zero, so it would form until it had pushed the Fermi level back. No growth is in equilibrium with so unstable a crystal. Its own atoms' chemical potentials are on average 0.05 eV higher than those that are used, and one element's may be many times that, which would shift the formation energies, but not the levels.", "HSE06 often makes so wide a gap too narrow, by a few tenths of an eV or, in the widest, by over 2 eV, so levels may lie further from one edge or both than is given, and one just inside the true gap may be missed. The edges' error also passes into the formation energies of charged states, and of those with a shallow or localised carrier.", "The remaining notes are on the crystal's structure and ground state.", "Another structure of this formula, one from the Materials Project in space group Imma, lies 32 meV per atom below the crystal."]}, "run_times": {"this_property": ["Our DFT code, r²SCAN single point (7 atoms, 120 k-points): 4 s on 4 vCPUs (AMD EPYC).", "Our DFT code, HSE06 single point with band energies (7 atoms, 225 k-points, bands at 3 k-points): 39 s on 16 vCPUs (AMD EPYC).", "Our DFT code, r²SCAN single point with band energies (7 atoms, 250 k-points, bands at 4 k-points): 6 s on 4 vCPUs (AMD EPYC).", "Our DFT code, r²SCAN DFPT Γ-point phonons, permittivity and Born charges with their ground state (7 atoms, 288 k-points, further k-points of its own for the field's response): 37 s on 16 vCPUs (AMD EPYC).", "pydefect, finite-size charge corrections, 10 runs: 2 to 4 s each on 4 vCPUs, summing to 26 s.", "Its runs, timed or not, include those on the perfect crystal, and any on an element, but not those behind its hull of competing phases."]}}